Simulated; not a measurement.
{"film": "amorphous In–Zn oxide (In:Zn = 5:1)", "defect": "none", "method": "Plane-wave PAW DFT in VASP 6.6.1, with the potentials In_d, Ga_d_GW, Zn, O and H, at 450 eV, in a periodic amorphous cell of about 72 metal atoms, made self-consistent at the one k-point (¼, ¼, ¼). Each run begins with a rough one in PBEsol, which in a charged cell gives a BRMIX warning, as it starts from neutral atoms. Every run is a single point at a structure that r²SCAN relaxed in our DFT code, in a cell that a learned potential had quenched. The O K edge is the absorption of X-rays by one O's 1s electron, in the dipole approximation, as the mean of three polarisations. The cell is made self-consistent, without spin, with a whole 1s electron or half of one taken from that O and from the cell, in the meta-GGA r²SCAN or LAK. With that density held, the empty levels are found at four special k-points. A line's energy is its level, plus the cost in total energy of the whole hole in the same functional, plus one constant for each method, which puts crystalline ZnO's highest peak at 537.6 eV, the median of seven published spectra, which span 1.1 eV. Lines are Gaussians, 1 eV wide at half height, and there are no vibrations or excitations of a second electron. Everything is for 528 to 548 eV. The edge is where the cross-section first reaches 0.25 Mb, the mean energy is weighted by it, and a peak is a maximum that stands out by 3% of the highest. An initial-state shift is the depth of r²SCAN's 1s level with no hole, less the mean in the perfect cell. The O were drawn at random. In, Ga and Zn count as bonded to O within 2.65, 2.35 and 2.5 Å, and to H within 2.45, 2.2 and 2.25, and H to O within 1.3.", "film's_making": "The film is modelled by 7 cubic, periodic and stoichiometric cells of 174 atoms, with no surface and no hydrogen of their own. A learned potential cooled each from a melt, at 30 K/ps from 1,900 to 700 K, at no pressure. Most compositions were cooled more slowly, but those like this one then tend to crystallise. 1 more of this film's cells was dropped for beginning to crystallise. r²SCAN relaxed the cells to zero pressure, though a cube keeps a shear stress of about 1 GPa, and aged them: it put a vacancy (neutral, and +2) or a proton at each O, or a hydride beside each metal atom, relaxed, undid that and relaxed again, and kept any form that was over 0.04 eV lower with no O–O or metal–metal bond. A wider search can still find lower ones. A sputtered or ALD film isn't made so, and its structure may differ.", "known_errors": "At three sites in r²SCAN with a whole hole, a 3×3×3 mesh in place of the four k-points changed the cross-section by 1% on average, and moved the edge and peaks by at most 0.1 eV, though a faint peak can come or go. No larger cell was tried, and no second code has repeated a spectrum.", "lab_check": "Six measured peaks of crystalline β-Ga₂O₃, In₂O₃ and Mg(OH)₂ were compared with our nearest ones. On the scale that we had fixed beforehand, from the highest peaks of ZnO and MgO, r²SCAN's with a whole hole were 1.0 eV off on average, or 30% of the peaks' spacing, which misses our bar of 15%. That matched different peaks of MgO, so after seeing the spectra we set the scale here on ZnO alone. On it the miss is 0.5 eV (15%) with a whole hole in either functional, which is no fresh test. Half a hole does as well on the oxides, but gives no separate first peak in the hydroxide. The heights weren't checked, and we found no measured spectrum of a film like these or of a defect.", "series": "O K edges: perfect cells of amorphous In–Zn oxide (In:Zn = 5:1)", "cell": {"name": "cell 5", "atoms": "In60 Zn12 O102", "side_Å": 13.24, "film's_density_g/cm³": 6.63}, "atoms": [{"O": "atom 126", "neighbours_(and_how_many_O_each_metal_has)": "In at 2.03 Å (5 O), In at 2.06 Å (5 O), In at 2.12 Å (5 O)", "initial-state_shift_in_r²SCAN_eV": -0.17, "cross-section_in_Mb_at_every_0.5_eV_from_528_eV": {"r²SCAN, whole hole": "0.00 0.00 0.00 0.00 0.01 0.04 0.11 0.26 0.52 0.85 1.05 1.01 0.85 0.68 0.51 0.41 0.45 0.54 0.63 0.72 0.76 0.72 0.60 0.52 0.48 0.46 0.46 0.45 0.41 0.37 0.37 0.39 0.39 0.38 0.37 0.35 0.37 0.41 0.43 0.43 0.43"}, "peaks_in_eV_(and_Mb)": {"r²SCAN, whole hole": "533.1 (1.06), 538.1 (0.76)", "r²SCAN, half a hole": "533.6 (1.20), 538.0 (0.93), 543.4 (0.49)", "LAK, whole hole": "533.0 (1.04), 538.1 (0.72)"}, "edge_eV": {"r²SCAN, whole hole": 531.47, "r²SCAN, half a hole": 531.4, "LAK, whole hole": 531.39}, "mean_energy_eV": {"r²SCAN, whole hole": 538.52, "r²SCAN, half a hole": 538.64, "LAK, whole hole": 538.45}}, {"O": "atom 146", "neighbours_(and_how_many_O_each_metal_has)": "In at 2.09 Å (5 O), In at 2.19 Å (5 O), In at 2.25 Å (6 O)", "initial-state_shift_in_r²SCAN_eV": -0.21, "cross-section_in_Mb_at_every_0.5_eV_from_528_eV": {"r²SCAN, whole hole": "0.00 0.00 0.00 0.01 0.03 0.08 0.25 0.54 0.83 0.97 0.96 0.87 0.70 0.67 0.71 0.69 0.63 0.54 0.49 0.49 0.50 0.52 0.54 0.50 0.44 0.41 0.41 0.39 0.37 0.35 0.38 0.42 0.40 0.33 0.29 0.28 0.26 0.25 0.27 0.32 0.35"}, "peaks_in_eV_(and_Mb)": {"r²SCAN, whole hole": "532.6 (0.98), 535.1 (0.71), 538.9 (0.54), 543.6 (0.42)", "r²SCAN, half a hole": "533.1 (1.10), 538.7 (0.69), 543.1 (0.49)", "LAK, whole hole": "532.7 (0.95), 534.8 (0.73), 538.9 (0.52), 543.6 (0.42)"}, "edge_eV": {"r²SCAN, whole hole": 531.01, "r²SCAN, half a hole": 530.77, "LAK, whole hole": 530.97}, "mean_energy_eV": {"r²SCAN, whole hole": 537.8, "r²SCAN, half a hole": 537.79, "LAK, whole hole": 537.76}}, {"O": "atom 173", "neighbours_(and_how_many_O_each_metal_has)": "In at 2.06 Å (4 O), In at 2.13 Å (6 O), In at 2.13 Å (6 O), In at 2.46 Å (6 O)", "initial-state_shift_in_r²SCAN_eV": 0.0, "cross-section_in_Mb_at_every_0.5_eV_from_528_eV": {"r²SCAN, whole hole": "0.00 0.00 0.00 0.00 0.03 0.09 0.20 0.34 0.48 0.61 0.69 0.78 0.86 0.83 0.64 0.48 0.43 0.43 0.49 0.63 0.76 0.81 0.83 0.85 0.79 0.65 0.57 0.55 0.49 0.41 0.36 0.32 0.28 0.28 0.26 0.25 0.27 0.32 0.36 0.37 0.38"}, "peaks_in_eV_(and_Mb)": {"r²SCAN, whole hole": "534.1 (0.87), 539.4 (0.85)", "r²SCAN, half a hole": "534.1 (0.98), 539.4 (1.05)", "LAK, whole hole": "534.2 (0.85), 539.5 (0.82)"}, "edge_eV": {"r²SCAN, whole hole": 531.19, "r²SCAN, half a hole": 531.0, "LAK, whole hole": 531.11}, "mean_energy_eV": {"r²SCAN, whole hole": 538.46, "r²SCAN, half a hole": 538.57, "LAK, whole hole": 538.46}}, {"O": "atom 128", "neighbours_(and_how_many_O_each_metal_has)": "Zn at 1.95 Å (4 O), In at 2.16 Å (5 O), In at 2.17 Å (6 O), In at 2.47 Å (5 O)", "initial-state_shift_in_r²SCAN_eV": 0.39, "cross-section_in_Mb_at_every_0.5_eV_from_528_eV": {"r²SCAN, whole hole": "0.00 0.00 0.00 0.00 0.01 0.03 0.08 0.18 0.36 0.63 0.96 1.22 1.42 1.27 0.87 0.58 0.40 0.37 0.42 0.49 0.61 0.70 0.66 0.57 0.52 0.47 0.40 0.38 0.34 0.29 0.27 0.29 0.32 0.33 0.33 0.37 0.43 0.46 0.45 0.40 0.36"}, "peaks_in_eV_(and_Mb)": {"r²SCAN, whole hole": "534.1 (1.43), 538.5 (0.70), 546.7 (0.46)", "r²SCAN, half a hole": "534.3 (1.56), 538.5 (0.83), 546.4 (0.51)", "LAK, whole hole": "534.0 (1.38), 538.5 (0.66), 546.7 (0.46)"}, "edge_eV": {"r²SCAN, whole hole": 531.71, "r²SCAN, half a hole": 531.55, "LAK, whole hole": 531.65}, "mean_energy_eV": {"r²SCAN, whole hole": 538.24, "r²SCAN, half a hole": 538.28, "LAK, whole hole": 538.21}}, {"O": "atom 94", "neighbours_(and_how_many_O_each_metal_has)": "In at 2.08 Å (5 O), In at 2.14 Å (6 O), In at 2.21 Å (6 O), In at 2.30 Å (6 O)", "initial-state_shift_in_r²SCAN_eV": 0.18, "cross-section_in_Mb_at_every_0.5_eV_from_528_eV": {"r²SCAN, whole hole": "0.00 0.00 0.00 0.00 0.00 0.02 0.05 0.12 0.25 0.53 0.91 1.15 1.19 1.05 0.75 0.63 0.67 0.66 0.64 0.60 0.56 0.55 0.58 0.63 0.66 0.64 0.52 0.42 0.38 0.34 0.30 0.29 0.30 0.31 0.31 0.32 0.34 0.36 0.36 0.35 0.35"}, "peaks_in_eV_(and_Mb)": {"r²SCAN, whole hole": "533.9 (1.19), 536.1 (0.68), 540.1 (0.66)", "r²SCAN, half a hole": "534.1 (1.28), 540.1 (0.87)", "LAK, whole hole": "533.8 (1.14), 540.0 (0.63)"}, "edge_eV": {"r²SCAN, whole hole": 532.0, "r²SCAN, half a hole": 531.87, "LAK, whole hole": 531.95}, "mean_energy_eV": {"r²SCAN, whole hole": 538.31, "r²SCAN, half a hole": 538.44, "LAK, whole hole": 538.3}}, {"O": "atom 152", "neighbours_(and_how_many_O_each_metal_has)": "In at 2.10 Å (6 O), In at 2.15 Å (5 O), In at 2.29 Å (5 O), In at 2.42 Å (6 O)", "initial-state_shift_in_r²SCAN_eV": 0.35, "cross-section_in_Mb_at_every_0.5_eV_from_528_eV": {"r²SCAN, whole hole": "0.00 0.00 0.00 0.00 0.01 0.05 0.14 0.31 0.56 0.90 1.13 1.13 0.99 0.75 0.58 0.56 0.58 0.56 0.56 0.55 0.56 0.56 0.58 0.62 0.59 0.47 0.44 0.45 0.40 0.33 0.28 0.24 0.25 0.27 0.30 0.34 0.40 0.44 0.41 0.37 0.36"}, "peaks_in_eV_(and_Mb)": {"r²SCAN, whole hole": "533.2 (1.15), 539.6 (0.63), 546.5 (0.44)", "r²SCAN, half a hole": "533.5 (1.27), 539.4 (0.77), 541.1 (0.64), 546.2 (0.47)", "LAK, whole hole": "533.2 (1.12), 539.7 (0.60), 546.5 (0.43)"}, "edge_eV": {"r²SCAN, whole hole": 531.36, "r²SCAN, half a hole": 531.17, "LAK, whole hole": 531.32}, "mean_energy_eV": {"r²SCAN, whole hole": 538.1, "r²SCAN, half a hole": 538.11, "LAK, whole hole": 538.08}}, {"O": "atom 149", "neighbours_(and_how_many_O_each_metal_has)": "Zn at 1.91 Å (4 O), Zn at 1.94 Å (5 O), In at 2.07 Å (5 O), In at 2.34 Å (6 O)", "initial-state_shift_in_r²SCAN_eV": -0.01, "cross-section_in_Mb_at_every_0.5_eV_from_528_eV": {"r²SCAN, whole hole": "0.00 0.00 0.00 0.00 0.01 0.02 0.07 0.16 0.30 0.43 0.56 0.67 0.82 0.94 0.93 0.90 0.83 0.77 0.71 0.68 0.70 0.67 0.63 0.62 0.63 0.60 0.58 0.59 0.52 0.41 0.35 0.33 0.31 0.30 0.33 0.40 0.43 0.39 0.34 0.33 0.34"}, "peaks_in_eV_(and_Mb)": {"r²SCAN, whole hole": "534.6 (0.95), 545.9 (0.43)", "r²SCAN, half a hole": "535.4 (0.95), 537.8 (0.90), 541.2 (0.78), 545.6 (0.48)", "LAK, whole hole": "534.7 (0.95), 545.9 (0.41)"}, "edge_eV": {"r²SCAN, whole hole": 531.84, "r²SCAN, half a hole": 531.7, "LAK, whole hole": 531.72}, "mean_energy_eV": {"r²SCAN, whole hole": 538.68, "r²SCAN, half a hole": 538.89, "LAK, whole hole": 538.63}}, {"O": "atom 119", "neighbours_(and_how_many_O_each_metal_has)": "In at 2.04 Å (6 O), In at 2.09 Å (6 O), In at 2.09 Å (5 O)", "initial-state_shift_in_r²SCAN_eV": -0.49, "cross-section_in_Mb_at_every_0.5_eV_from_528_eV": {"r²SCAN, whole hole": "0.00 0.00 0.00 0.01 0.02 0.07 0.18 0.38 0.65 0.88 0.93 0.78 0.57 0.44 0.43 0.46 0.48 0.56 0.66 0.72 0.68 0.60 0.61 0.69 0.71 0.65 0.55 0.45 0.44 0.50 0.50 0.44 0.38 0.33 0.32 0.31 0.30 0.31 0.36 0.39 0.40"}, "peaks_in_eV_(and_Mb)": {"r²SCAN, whole hole": "532.8 (0.94), 537.5 (0.72), 539.8 (0.71), 542.7 (0.51)", "r²SCAN, half a hole": "533.0 (0.99), 537.4 (0.79), 539.8 (0.86), 542.4 (0.62)", "LAK, whole hole": "532.7 (0.87), 537.6 (0.70), 539.9 (0.68), 542.7 (0.50)"}, "edge_eV": {"r²SCAN, whole hole": 531.21, "r²SCAN, half a hole": 531.0, "LAK, whole hole": 531.13}, "mean_energy_eV": {"r²SCAN, whole hole": 538.54, "r²SCAN, half a hole": 538.63, "LAK, whole hole": 538.53}}], "mean_spectrum_of_those_atoms": {"cross-section_in_Mb_at_every_0.5_eV_from_528_eV": {"r²SCAN, whole hole": "0.00 0.00 0.00 0.00 0.01 0.05 0.13 0.29 0.49 0.73 0.90 0.95 0.93 0.83 0.68 0.59 0.56 0.56 0.57 0.61 0.64 0.64 0.63 0.63 0.60 0.54 0.49 0.46 0.42 0.38 0.35 0.34 0.33 0.32 0.31 0.33 0.35 0.37 0.37 0.37 0.37", "r²SCAN, half a hole": "0.00 0.00 0.00 0.01 0.04 0.10 0.19 0.33 0.50 0.71 0.90 1.02 1.05 0.95 0.80 0.71 0.67 0.67 0.69 0.74 0.77 0.77 0.77 0.77 0.73 0.68 0.64 0.59 0.51 0.46 0.43 0.41 0.38 0.36 0.37 0.38 0.40 0.41 0.41 0.41 0.42", "LAK, whole hole": "0.00 0.00 0.00 0.00 0.02 0.06 0.15 0.31 0.51 0.73 0.88 0.92 0.90 0.82 0.67 0.58 0.54 0.53 0.55 0.59 0.61 0.61 0.60 0.60 0.58 0.53 0.48 0.45 0.41 0.37 0.35 0.34 0.32 0.31 0.31 0.32 0.35 0.36 0.37 0.36 0.37"}, "peaks_in_eV_(and_Mb)": {"r²SCAN, whole hole": "533.5 (0.95), 538.2 (0.65)", "r²SCAN, half a hole": "533.9 (1.05), 539.3 (0.77)", "LAK, whole hole": "533.5 (0.92), 538.2 (0.61)"}, "edge_eV": {"r²SCAN, whole hole": 531.4, "r²SCAN, half a hole": 531.23, "LAK, whole hole": 531.34}, "mean_energy_eV": {"r²SCAN, whole hole": 538.34, "r²SCAN, half a hole": 538.42, "LAK, whole hole": 538.31}}, "run_times": ["r²SCAN ground state, with core levels and field gradients, in VASP (174 atoms): 475 s on 16 vCPUs (AMD EPYC).", "r²SCAN single point with a core hole, and its absorption at that density, in VASP, 8 runs (174 atoms): 1,427 to 2,946 s each on 16 vCPUs (AMD EPYC, Intel Xeon).", "r²SCAN single point with half a core hole, and its absorption at that density, in VASP, 8 runs (174 atoms): 1,633 to 2,943 s each on 16 vCPUs (AMD EPYC, Intel Xeon).", "LAK single point with a core hole, and its absorption at that density, in VASP, 8 runs (174 atoms): 1,625 to 3,033 s each on 16 vCPUs (AMD EPYC, Intel Xeon).", "LAK ground state, with core levels and field gradients, in VASP (174 atoms): 847 s on 16 vCPUs (AMD EPYC)."]}